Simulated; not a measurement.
{"formula": "NaFe(SeO4)2", "space_group": "C2/m", "property": "phonon spectrum", "method": {"name": "harmonic phonons by finite displacements in r²SCAN+U", "program": "The DFT code for the forces and phonopy 4.13 for the interpolation, with our own scripts for the force constants and sums", "known_error": "In our tests of r²SCAN on magnetic insulators, mostly with a U, the highest optical frequency at Γ, without any longitudinal shift, was typically 1% from the measured one and at worst 35% (17 crystals), and the entropy, which lacks the spins' part, up to 22% too low (4)."}, "notes": ["The force constants are from frozen waves at 8 distinct wavevectors, on a superlattice that is at least 9 Å across.", "Its magnetic state has less symmetry than its space group, as has any distortion that comes with it, which can split modes, and where it makes two kinds of one named point, the softer is listed.", "The LO–TO splitting is from Born charges and ε∞ found by perturbation theory with PBEsol+U, on the crystal as relaxed in PBEsol+U, with a U of 3.5 eV on Fe, so the longitudinal modes and the highest frequency are less sure than the rest.", "The optical frequencies at Γ are without the shift of the longitudinal modes.", "On a superlattice under 10 Å across the displacements may be off by 5% or more, since it has few of the long waves on which they rest.", "The sums over the modes are given whether or not the crystal survives to each temperature, and leave out anharmonicity, thermal expansion and the spins' part.", "An instability between the calculated wavevectors could be missed, as could a weak one to a uniform strain.", "The Debye temperature is that of a Debye spectrum with the same mean frequency, and can lie far from the usual one, which rests on the sound waves.", "The dispersion's lines are in the reciprocal axes of the conventional cell, and run from Γ up to the wave that doubles the primitive cell. A point with * is interpolated, which is least sure for the lowest branches, and can make a real mode imaginary. At ζ = 0 the longitudinal modes have their shift for that direction. On a superlattice under 10 Å across, a low mode with * can be off by half or more, as one was in our test of HfVGe. The moments make some equivalent directions unlike. Each line is only one of those, and its indices don't say which.", "Wavevectors q are in the reciprocal axes of the conventional cell.", "The remaining notes are on the crystal's structure and ground state.", "In our tests on oxides, the gap in r²SCAN with a U missed measured ones by 0.5 eV on average, and was about as often too wide as too narrow.", "r²SCAN+U can choose the wrong magnetic order, or give one to a crystal that really has none."], "structure": {"cell": {"a": 8.241, "b": 5.465, "c": 7.124, "beta": 91.63}, "sites": [["Na", "2a", 0, 0, 0], ["Fe", "2c", 0, 0, 0.5], ["Se", "4i", 0.3626, 0, 0.7251], ["O", "4i", 0.2374, 0, 0.54], ["O", "4i", 0.2804, 0, 0.9266], ["O", "8j", 0.0194, 0.2538, 0.2925]], "relaxed_in": "r²SCAN+U (U = 2.5 eV on Fe)", "starting_structure": "a measured one from the Crystallography Open Database"}, "values": {"has_imaginary_modes": false, "highest_frequency_cm-1": 991, "optical_frequencies_at_gamma_cm-1": [83, 105, 109, 130, 138, 139, 152, 158, 183, 212, 227, 228, 245, 280, 328, 338, 339, 353, 383, 388, 397, 400, 419, 487, 497, 770, 774, 801, 802, 852, 874, 954, 987], "highest_longitudinal_frequency_at_gamma_cm-1": 991, "frequencies_at_zone_boundary_cm-1": {"q = (0, 0, 1/2)": [38, 47, 54, 54, 104, 105, 111, 136, 140, 164, 176, 191, 210, 225, 231, 244, 283, 326, 341, 354, 355, 386, 388, 399, 400, 415, 497, 523, 770, 774, 801, 802, 873, 874, 988, 990], "q = (1, 0, 1/2)": [48, 80, 85, 91, 112, 119, 132, 139, 164, 170, 170, 196, 199, 221, 225, 238, 242, 288, 338, 339, 347, 397, 398, 420, 421, 425, 485, 514, 775, 777, 820, 846, 848, 913, 958, 981], "q = (1, 0, 0)": [51, 65, 67, 103, 106, 113, 125, 154, 166, 167, 168, 186, 195, 226, 237, 238, 245, 289, 337, 337, 357, 385, 398, 418, 427, 428, 492, 507, 776, 777, 822, 842, 850, 917, 961, 978], "q = (1/2, 1/2, 0)": [66, 78, 89, 97, 118, 122, 147, 150, 157, 168, 198, 201, 214, 221, 232, 247, 248, 306, 320, 338, 369, 375, 389, 414, 422, 440, 469, 508, 792, 792, 804, 840, 857, 920, 966, 966], "q = (1/2, 1/2, 1/2)": [74, 84, 90, 103, 120, 122, 146, 156, 160, 175, 183, 195, 210, 217, 233, 244, 251, 305, 324, 336, 366, 376, 389, 415, 422, 429, 486, 500, 792, 792, 808, 840, 849, 914, 968, 970]}, "dispersion_cm-1": {"(ζ, 0, 0)": {"ζ = 0": [0, 0, 0, 83, 105, 109, 129, 138, 139, 152, 158, 183, 214, 227, 245, 277, 280, 330, 338, 339, 353, 383, 388, 400, 419, 446, 490, 497, 770, 774, 801, 839, 874, 908, 963, 987], "ζ = 1/2*": [50, 51, 66, 79, 98, 112, 128, 133, 157, 160, 160, 189, 210, 224, 236, 246, 279, 297, 334, 344, 366, 382, 395, 404, 426, 434, 482, 515, 771, 778, 810, 842, 859, 917, 962, 982], "ζ = 1": [51, 65, 67, 103, 106, 113, 125, 154, 166, 167, 168, 186, 195, 226, 237, 238, 245, 289, 337, 337, 357, 385, 398, 418, 427, 428, 492, 507, 776, 777, 822, 842, 850, 917, 961, 978]}, "(0, ζ, 0)": {"ζ = 0": [0, 0, 0, 93, 105, 109, 130, 138, 139, 152, 158, 189, 212, 228, 245, 280, 300, 328, 338, 339, 380, 383, 388, 397, 400, 424, 487, 497, 774, 801, 802, 852, 874, 888, 954, 987], "ζ = 1/2*": [71, 92, 94, 100, 110, 141, 141, 146, 150, 171, 193, 199, 207, 218, 240, 248, 267, 299, 325, 328, 366, 376, 387, 418, 421, 431, 486, 496, 787, 802, 807, 842, 855, 913, 963, 970], "ζ = 1": [51, 65, 67, 103, 106, 113, 125, 154, 166, 167, 168, 186, 195, 226, 237, 238, 245, 289, 337, 337, 357, 385, 398, 418, 427, 428, 492, 507, 776, 777, 822, 842, 850, 917, 961, 978]}, "(0, 0, ζ)": {"ζ = 0": [0, 0, 0, 83, 105, 109, 129, 138, 140, 152, 173, 183, 223, 227, 228, 245, 280, 328, 339, 353, 354, 383, 388, 399, 400, 419, 497, 516, 770, 774, 801, 802, 871, 874, 987, 988], "ζ = 1/4*": [26, 34, 37, 63, 108, 118, 119, 123, 146, 157, 174, 188, 217, 226, 229, 245, 282, 327, 340, 353, 355, 384, 388, 399, 400, 417, 497, 520, 770, 774, 801, 802, 872, 874, 987, 989], "ζ = 1/2": [38, 47, 54, 54, 104, 105, 111, 136, 140, 164, 176, 191, 210, 225, 231, 244, 283, 326, 341, 354, 355, 386, 388, 399, 400, 415, 497, 523, 770, 774, 801, 802, 873, 874, 988, 990]}}, "density_of_states": {"bin_width_cm-1": 50, "percent_of_modes": [2, 8, 12, 12, 10, 5, 7, 8, 8, 3, 3, 0, 0, 0, 0, 5, 6, 3, 2, 6]}, "mean_frequency_cm-1": 388, "mean_frequency_by_element_cm-1": {"Na": 153, "Fe": 240, "Se": 336, "O": 449}, "debye_temperature_of_the_mean_frequency_K": 744, "widest_gap_cm-1": 247, "branch_groups": [{"branches": 26, "range_cm-1": [0, 446], "kinetic_energy_percent": {"O": 60, "Se": 17, "Na": 12, "Fe": 11}}, {"branches": 2, "range_cm-1": [469, 523], "kinetic_energy_percent": {"O": 77, "Se": 16}}, {"branches": 6, "range_cm-1": [770, 922], "kinetic_energy_percent": {"O": 87, "Se": 13}}, {"branches": 2, "range_cm-1": [954, 991], "kinetic_energy_percent": {"O": 81, "Se": 19}}], "zero_point_energy_meV_per_atom": 72.1, "vibrational_free_energy_meV_per_atom": {"50 K": 72, "100 K": 70, "200 K": 59, "298 K": 41, "600 K": -48, "1000 K": -221}, "vibrational_entropy_J_per_K_mol_atoms": {"50 K": 1.8, "100 K": 5.9, "200 K": 14.1, "298 K": 20.8, "600 K": 35.3, "1000 K": 47.2}, "isochoric_heat_capacity_J_per_K_mol_atoms": {"50 K": 3.6, "100 K": 8.7, "200 K": 15.0, "298 K": 18.4, "600 K": 22.6, "1000 K": 24.0}, "isochoric_specific_heat_at_298_K_J_per_g_K": 0.604, "mean_on_site_force_constant_N_per_m": {"Na": 36, "Fe": 238, "Se": 924, "O": 267}, "rms_displacement_along_one_axis_at_298_K_Å": {"Na": 0.153, "Fe": 0.09, "Se": 0.088, "O": 0.121}, "rms_displacement_along_one_axis_at_0_K_Å": {"Na": 0.075, "Fe": 0.042, "Se": 0.037, "O": 0.064}, "rms_displacement_by_axis_at_298_K_Å": {"Na": {"a": 0.146, "b": 0.187, "c": 0.118}, "Fe": {"a": 0.095, "b": 0.081, "c": 0.095}, "Se": {"a": 0.094, "b": 0.076, "c": 0.091}, "O": {"a": 0.126, "b": 0.121, "c": 0.116}}}, "ground_state": {"method": "r²SCAN+U", "program": "dft", "energy_above_hull_meV_per_atom": 0, "magnetic_order": "antiferromagnetic"}, "notes_on_the_results": {"notes": ["The zone's boundary is listed only where a wave doubles the cell. The softest mode there has 46% of its kinetic energy on Se, 35% on O and 19% on Fe, and moves the atoms mostly along a.", "The forces are those of its calculated antiferromagnetic order at 0 K."]}, "run_times": {"this_property": ["r²SCAN+U single point, 178 runs (spin-polarised): from 8 s (24 atoms, 48 k-points) to 33 s (48 atoms, 24 k-points) on 16 vCPUs (AMD EPYC), summing to 69 min.", "PBEsol+U single point (24 atoms, 32 k-points, spin-polarised): 26 s on 4 vCPUs (AMD EPYC).", "PBEsol+U single point (24 atoms, 120 k-points, spin-polarised): 32 s on 16 vCPUs (AMD EPYC).", "PBEsol+U relaxation (24 atoms, 32 k-points, spin-polarised, 7 steps): 25 s on 16 vCPUs (AMD EPYC).", "PBEsol+U single point with band energies, 2 runs (24 atoms, 120 k-points, spin-polarised): 36 s (bands at 67 k-points) and 49 s (bands at 130 k-points) on 16 vCPUs (AMD EPYC).", "PBEsol+U DFPT permittivity and Born charges with their ground state (24 atoms, 48 k-points, further k-points of its own for the field's response, spin-polarised): 94 s on 16 vCPUs (AMD EPYC).", "phonopy, phonon spectrum and thermal properties from given force constants (12 atoms): 5 s on 4 vCPUs (AMD EPYC).", "phonopy, phonon density of states from given force constants (12 atoms): 4 s on 4 vCPUs (AMD EPYC).", "phonopy, phonon dispersion from given force constants (12 atoms): 2 s on 4 vCPUs (AMD EPYC).", "Together these used 20 vCPU-hours."]}}